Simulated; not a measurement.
{"formula": "LiBO2", "space_group": "P2_1/c", "property": "the cohesive energy", "method": {"name": "diffusion Monte Carlo on cohesion, starting from the crystal as relaxed in r²SCAN", "program": "QMCPACK 4.4.0; Quantum ESPRESSO 7.5", "as_run": ["QMCPACK calculated the energy by diffusion Monte Carlo, with the nodes of LDA's orbitals, for the structure that r²SCAN relaxed, and moved no atom."], "by_quantity": ["cohesive energy: diffusion Monte Carlo"], "in_general": "Fixed-node diffusion Monte Carlo on LDA's orbitals with ccECP pseudopotentials, extrapolated from two supercells and two time steps, without vibrations or spin–orbit coupling. In our tests this set-up missed twelve simple crystals' measurements without zero-point energy (Goldzak et al., 2022) by 0.05 eV per atom on average and 0.12 at most. r²SCAN's average was 0.06. This set-up missed some compounds of Ti or later groups' metals by up to 0.8. Quantum ESPRESSO gives the crystal's orbitals and size corrections, and QMCPACK its energy. The free atoms are QMCPACK's on PySCF's orbitals, or PySCF's alone for H, Li, Be, Na and Mg. Our own scripts extrapolate the energies.", "caveats": ["The error is that of the walks' statistics and of the extrapolation from two supercells to an endless crystal, with an allowance for the fixed nodes and the pseudopotentials. That allowance, 0.06 eV per atom, mostly cancels between two forms of one formula. But a run scatters by about 0.02, or about its statistical error where that is larger, and such scatter doesn't cancel."]}, "notes": ["QMCPACK calculated the energy by diffusion Monte Carlo, with the nodes of LDA's orbitals, for the structure that r²SCAN relaxed, and moved no atom.", "The error is that of the walks' statistics and of the extrapolation from two supercells to an endless crystal, with an allowance for the fixed nodes and the pseudopotentials. That allowance, 0.06 eV per atom, mostly cancels between two forms of one formula. But a run scatters by about 0.02, or about its statistical error where that is larger, and such scatter doesn't cancel. The statistical error is a chosen aim, which longer walks would lower."], "structure": {"cell": {"a": 5.819, "b": 4.354, "c": 6.412, "beta": 114.88}, "sites": [["Li", "4e", 0.0654, 0.2123, 0.1546], ["B", "4e", 0.3751, 0.6756, 0.2271], ["O", "4e", 0.144, 0.724, 0.6819], ["O", "4e", 0.415, 0.1441, 0.7411]], "relaxed_in": "r²SCAN", "starting_structure": "a measured one from the Crystallography Open Database"}, "values": {"cohesive_energy_by_diffusion_Monte_Carlo_in_eV_per_atom": 5.91, "correction_by_diffusion_Monte_Carlo_to_the_cohesive_energy_in_eV_per_atom": 0}, "notes_on_the_results": {"notes": ["Cohesive energy by diffusion Monte Carlo: 5.91 ± 0.07 eV per atom, from free atoms with the same pseudopotentials, without zero-point motion.", "r²SCAN itself gives 5.91 eV per atom, so the correction by diffusion Monte Carlo is 0.00 ± 0.07.", "The walks were in supercells of 16 and 64 atoms at a time step of 0.025 Ha⁻¹, and in the smaller at 0.05 too. Their cohesive energies were first corrected in LDA, by +0.012 and −0.002 eV per atom for their k-points, and by −0.408 and −0.102 for their size, after Kwee, Zhang and Krakauer (2008). The extrapolation to an endless crystal then changes the larger's by +0.026, and that to no time step by −0.035. The walks' statistics alone give an error of 0.018."], "on_the_method": {"uncertainty_of_the_calculation": {"cohesive energy": "0.07 eV per atom"}}}, "run_times": {"this_calculation": ["Quantum ESPRESSO, LDA ground states without and with the KZK finite-size correction (16 atoms, 96 k-points, 420 Ry cutoff): 3.9 min on 16 vCPUs (Intel Xeon)."]}}